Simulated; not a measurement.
{"formula": "BeI2", "space_group": "Ibam", "property": "point defect", "of": {"defect": "Se on I's site"}, "method": {"name": "HSE06 supercell at one k-point, with the atoms held where r²SCAN+rVV10 left them after a search in PBEsol, and corrected for its size", "program": "VASP 6.6.1, with our DFT code for the band gap and the permittivities, and pydefect 0.10.1 for the correction"}, "notes": ["Charges from +1 to −1 were calculated, in a supercell of 48 atoms whose images lie 12.0 Å apart. There, at one mean-value k-point, away from Γ, VASP relaxed ten defect structures with PBEsol, and then, with r²SCAN+rVV10, the best at each charge that the defect held. A relaxation stops, often at its first step in the second functional, once it is predicted to gain under 4 meV more in the first or 8 meV in the second, and that gain is counted. One that runs out of steps may have up to 50 meV left. The size correction (after Kumagai and Oba) uses a static permittivity of 4.0 to 6.1 by axis.", "Only the nearest neighbours are listed, so longer bonds may be left out.", "The remaining notes are on the crystal's structure and ground state.", "A real form can lie above another if it is made at high pressure or temperature. DFT can also misrank two forms, as r²SCAN puts rutile above anatase, and hcp Co above bcc.", "The gap of a halide in r²SCAN+rVV10 is typically 25 to 35% too narrow, by our tests.", "With spin–orbit coupling a gap in r²SCAN+rVV10 is usually too narrow, so it needn't be nearer the real one than the gap without."], "caution": "Some of these results are doubtful; see the notes after them.", "values": {"host_band_gap_eV": 4.78, "stable_charges": [1, 0, -1], "transition_levels": [{"charges": "+1/0", "above_valence_band_eV": 0.59, "below_conduction_band_eV": 4.19}, {"charges": "0/-1", "above_valence_band_eV": 1.75, "below_conduction_band_eV": 3.03}]}, "structure": {"cell": {"a": 5.985, "b": 11.329, "c": 6.01}, "sites": [["Be", "4a", 0, 0, 0.25], ["I", "8j", 0.224, 0.1186, 0]], "relaxed_in": "r²SCAN+rVV10", "starting_structure": "a measured one from the Crystallography Open Database"}, "ground_state": {"method": "r²SCAN+rVV10", "program": "our DFT code", "energy_above_hull_meV_per_atom": 13, "magnetic_order": "none"}, "notes_on_the_results": {"notes": ["VASP then ran HSE06 on three of the defect's structures and on the perfect cell, with the atoms held. Those are the states that were stable in r²SCAN or might become so, and the hybrid hasn't tested any other charge. The valence-band top is the perfect cell's highest level, moved by r²SCAN's step from its k-point to the true top, and the gap of 4.8 eV is HSE06's by our DFT code. These values leave out spin–orbit coupling, which narrows the ground state's gap by 0.34 eV.", "As the Fermi level rises through the gap, the defect's charge goes from +1 to 0, then −1. (+1/0) lies 0.59 eV above the valence-band top and 4.19 eV below the conduction-band bottom. (0/−1) lies 1.75 eV above the valence-band top and 3.03 eV below the conduction-band bottom.", "Counting from the valence-band top, the study from r²SCAN+rVV10's energies, in the same gap, has (+1/0) at 0.48 eV; (0/−1) at 1.73 eV.", "At a charge of −1, it has 2 Be at 2.09 Å, where I had 2 Be at 2.42 Å. At a charge of 0, with one unpaired electron and 72% of the atoms' spin on one Se, it has 2 Be at 2.19 Å, where I had 2 Be at 2.42 Å, and lies 0.4 Å off the site. At a charge of +1, it has 2 Be at 2.30 Å and 1 I at 2.60 Å, where I had 2 Be at 2.42 Å, and lies 0.8 Å off the site, and one I atom has moved 0.9 Å towards the defect's site.", "HSE06 often makes so wide a gap too narrow, by a few tenths of an eV or, in the widest, by over 2 eV, so levels may lie further from one edge or both than is given, and one just inside the true gap may be missed.", "The remaining notes are on the crystal's structure and ground state.", "The crystal lies 13 meV per atom above another structure of this formula, a measured one (COD 1526855) in space group I4_1/acd."], "on_the_method": {"known_error": "Only two deep acceptors' levels were checked, which were 0.06 and 0.13 eV deeper than measured."}}, "run_times": {"this_property": ["Our DFT code, r²SCAN single point, 2 runs (6 atoms): 6 s (48 k-points) and 10 s (200 k-points) on 4 vCPUs (AMD EPYC).", "Our DFT code, r²SCAN single point with band energies, 3 runs (6 atoms, 48 k-points): from 6 s (bands at 11 k-points) to 11 s (bands at 77 k-points) on 4 vCPUs (AMD EPYC), summing to 24 s.", "Our DFT code, HSE06 single point with band energies (6 atoms, 32 k-points, bands at 4 k-points): 47 s on 16 vCPUs (Intel Xeon).", "Our DFT code, r²SCAN single point with band energies (6 atoms, 5×5×5 k-mesh, bands at 4 k-points): 6 s on 4 vCPUs (Intel Xeon).", "Our DFT code, r²SCAN DFPT Γ-point phonons, permittivity and Born charges with their ground state (6 atoms, 48 k-points, further k-points of its own for the field's response): 17 s on 16 vCPUs (Intel Xeon).", "pydefect, finite-size charge corrections, 11 runs: 1 to 2 s each on 4 vCPUs (AMD EPYC), summing to 21 s.", "Its runs, timed or not, include those on the perfect crystal, and the semilocal search for the defect's structures."]}}